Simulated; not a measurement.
{"material": "amorphous Al₅₈Hf₃₇Ti₅ oxide", "family": "amorphous high-κ oxides", "design": {"base": "Al", "second": "Hf", "second_percent": 37, "third": "Ti", "third_percent": 5, "fourth": null, "fourth_percent": 0, "nitrogen": 0}, "nominal_atomic_percent": {"Al": 21.4, "Hf": 13.65, "O": 63.1, "Ti": 1.85}, "method": "The learned potential PET-MAD-S 1.6 cooled 6 melts of about 102 atoms (starting temperature 3700 to 4200 K) at 81 to 93 K/ps, with its pressure corrected to DFT's, to 45% of their starting temperature, and then to 300 K in a few ps. r²SCAN+rVV10 then relaxed each glass's atoms and volume at 0 K. Springs kept the hot anions from pairing. So fast a quench leaves more disorder than a real glass has, and the composition may really crystallise or unmix. VASP then calculated the cells in r²SCAN+rVV10 at one k-point, without spin. A cell counts as relaxed if no force is over 0.15 eV/Å. A learned potential proposes how the ions follow a strain or a field, and directions in which it slides are pinned. That can leave one cell's modulus a fifth too high. The moduli are Voigt's averages, an upper bound. Neighbours are counted within 1.32 times the cation's usual distance to its three nearest anions, and their means are over the cations. The mean bond length averages each kind of bond's median. The formation energy is from the elements' crystals and molecules, whose runs had their own cutoff and k-meshes, with no correction. The electrons' responses are plain r²SCAN's. The spectrum is of independent electrons on a finer mesh, with the empty bands raised by HSE06's shift. Tauc's line is fitted where α is 30,000 to 200,000 per cm, and no gap is given where it ends well below the cells' lowest transitions. The index is at 633 nm, from ε∞ in a finite field, with that spectrum's dispersion.", "check_against_measurements": {"summary": "Against measurements on dense films and bulk glasses of oxides and oxynitrides, this method's mean error, and its root-mean-square error in a change, were: density 1% low and 5% (45 cases); Young's modulus 18% low and 21% (29 cases); index 1% high and 3% (34 cases); dielectric constant κ 3% low and 37% (76 cases); Tauc gap 13% low and 23% (31 cases, and 1 with no value). Over amorphous materials of all sorts, they were 1% high and 2% for 50 bond lengths, and 1% high and 13% for 53 coordination numbers. No formation energy or thermal conductivity was compared.", "properties": {"density": {"bar": "met", "least_change_taken_as_resolved": "12%"}, "Young's modulus": {"bar": "missed, with an error in a change of 21% (23% among films), against a bar of 11% and 64% for predicting no change", "least_change_taken_as_resolved": "26%"}, "refractive index": {"bar": "missed, with an error in a change of 4.1% among films, against a bar of 3.5% and 19% for predicting no change", "least_change_taken_as_resolved": "7%"}, "dielectric constant κ": {"bar": "missed, with an error in a change of 37% (45% among films), against a bar of 15% and 90% for predicting no change", "least_change_taken_as_resolved": "57%"}, "Tauc gap": {"bar": "missed, with an error in a change of 23%, against a bar of 9% and 39% for predicting no change", "least_change_taken_as_resolved": "26%"}, "mean bond length": {"bar": "missed, with an error in a change of 2.7% among films, against a bar of 2% and 22% for predicting no change", "least_change_taken_as_resolved": "4%"}, "mean coordination number": {"bar": "missed, with an error in a change of 13% (15% among films), against a bar of 10% and 69% for predicting no change", "least_change_taken_as_resolved": "17%"}}}, "density_g_per_cm3": {"mean": 5.939, "standard_error": 0.056, "cells": 6}, "youngs_modulus_gpa": {"mean": 148.419, "standard_error": 2.54, "cells": 5}, "refractive_index": {"mean": 1.886, "standard_error": 0.012, "cells": 4}, "static_dielectric_constant": {"mean": 12.41, "standard_error": 0.382, "cells": 4}, "tauc_gap_ev": {"mean": 4.389, "standard_error": 0.193, "cells": 4}, "mean_coordination": {"mean": 5.286, "standard_error": 0.055, "cells": 6}, "mean_bond_length_angstrom": {"mean": 1.946, "standard_error": 0.002, "cells": 6}, "formation_energy_ev_per_atom": {"mean": -3.415, "standard_error": 0.005, "cells": 6}, "reuss_lower_bound_on_youngs_modulus_gpa": 135.207, "neighbours": {"Al": {"O": {"number": 4.598, "median_distance_angstrom": 1.805}}, "Hf": {"O": {"number": 6.333, "median_distance_angstrom": 2.108}}, "O": {"Al": {"number": 1.564, "median_distance_angstrom": 1.805}, "Hf": {"number": 1.371, "median_distance_angstrom": 2.108}, "Ti": {"number": 0.157, "median_distance_angstrom": 1.947}}, "Ti": {"O": {"number": 5.545, "median_distance_angstrom": 1.947}}}, "spectrum": {"note": "Near and below the gap it includes the defect states that so fast a quench leaves.", "photon_energy_ev": [3.4, 3.9, 4.4, 4.9, 5.4, 5.9, 6.4, 6.9, 7.4], "epsilon_2": [0.0, 0.0, 0.007, 0.038, 0.235, 0.474, 0.677, 1.108, 1.896]}, "notes_on_the_results": {"remarks": ["Cell 4 gave no elastic constants. They came out unstable, which this method's noise can cause.", "HSE06's highest filled and lowest empty levels at Γ, which may be a defect's, lie 4.56, 4.70, 4.12, 4.74 eV apart in the cells. It puts the six levels on each side of the gap 1.29 eV further apart, on average, than r²SCAN does.", "Tauc's line is fitted to the cells' mean r²SCAN spectrum of independent electrons, raised by that much, where α is 30,000 to 200,000 cm⁻¹. α first reaches 10,000 cm⁻¹ at 5.10 eV and 100,000 cm⁻¹ at 6.45 eV.", "The cells' own indices are 1.867, 1.869, 1.894, 1.916, and those cells' mean density is 5.927 g/cm³."]}, "run_times": ["melt and quench on the learned potential PET-MAD-S 1.6 (with VASP's single points, to correct its pressure), 6 runs (100 to 103 atoms): 8,754 to 9,205 s each on 4 vCPUs (AMD EPYC).", "r²SCAN+rVV10 relaxation in VASP, 6 runs (100 to 103 atoms): 308 to 784 s each on 16 vCPUs (AMD EPYC).", "r²SCAN response to a field in VASP, 4 runs (103 atoms): 957 to 1,699 s each on 16 vCPUs (AMD EPYC, Intel Xeon).", "r²SCAN+rVV10 force constants in VASP, 4 runs (103 atoms): 577 to 1,059 s each on 16 vCPUs (AMD EPYC).", "r²SCAN+rVV10 elastic constants in VASP, 5 runs (100 to 103 atoms): 884 to 3,649 s each on 16 vCPUs (AMD EPYC, Intel Xeon).", "HSE06 levels in VASP, 4 runs (103 atoms): 166 to 227 s each on 16 vCPUs (AMD EPYC).", "r²SCAN optical spectrum in VASP, 4 runs (103 atoms): 490 to 786 s each on 16 vCPUs (AMD EPYC, Intel Xeon).", "r²SCAN+rVV10 elastic constants in VASP, with no result: 1,316 s on 16 vCPUs (AMD EPYC)."]}